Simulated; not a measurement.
{"formula": "BeTe", "space_group": "P6_3/mmc", "property": "phonon spectrum", "method": {"name": "harmonic phonons by finite displacements in r²SCAN", "program": "Our DFT code for the forces and phonopy 4.13 for the interpolation, with our own scripts for the force constants and sums", "known_error": "In our tests of r²SCAN, 11 of 136 crystals with a measured structure had an imaginary mode, and in 7 crystals whose lowest mode was at 20i to 73i cm⁻¹, VASP's lay within 9 cm⁻¹ of it."}, "notes": ["The force constants are from frozen waves at 8 distinct wavevectors, on a superlattice that is at least 12 Å across.", "The electrons are smeared by 0.15 eV, which weakens any anomaly that comes from the Fermi surface.", "The zone's boundary is listed only where a wave doubles the cell.", "In a metal an imaginary mode can depend on the functional: in our test on a compound without moments, one of about 70i cm⁻¹ in r²SCAN was a real 75 in PBEsol.", "The k-points can move a metal's low modes far: in our tests a denser mesh raised one by half in one metal, and made a large imaginary one real in another.", "The dispersion's lines are in the reciprocal axes of the conventional cell, and run from Γ up to the wave that doubles the primitive cell. A point with * is interpolated, which is least sure for the lowest branches, and can make a real mode imaginary.", "A negative frequency is an imaginary one.", "The values leave out spin–orbit coupling."], "caution": "Some of these results are doubtful; see the notes after them.", "values": {"has_imaginary_modes": true, "most_imaginary_frequency_cm-1": -224, "most_imaginary_at": "Γ", "highest_frequency_cm-1": 389, "optical_frequencies_at_gamma_cm-1": [-224, -90, -90, 105, 105, 150, 184, 184, 375], "frequencies_at_zone_boundary_cm-1": {"M": [-187, -70, 46, 67, 71, 109, 138, 146, 168, 172, 203, 389], "L": [-96, -96, 52, 52, 94, 94, 149, 149, 158, 158, 281, 281], "A": [-19, -19, -19, -19, 108, 108, 186, 186, 186, 186, 313, 313]}, "dispersion_cm-1": {"(ζ, 0, 0)": {"ζ = 0": [-224, -90, -90, 0, 0, 0, 105, 105, 150, 184, 184, 375], "ζ = 1/8*": [-216, -49, -35, 8, 21, 52, 104, 112, 147, 177, 250, 335], "ζ = 1/4": [-201, 20, 41, 88, 94, 116, 117, 117, 139, 166, 223, 351], "ζ = 3/8*": [-190, 32, 48, 49, 75, 120, 124, 158, 166, 168, 181, 384], "ζ = 1/2": [-187, -70, 46, 67, 71, 109, 138, 146, 168, 172, 203, 389]}, "(ζ, ζ, 0)": {"ζ = 0": [-224, -90, -90, 0, 0, 0, 105, 105, 150, 184, 184, 375], "ζ = 1/6*": [-196, 23, 46, 73, 95, 117, 127, 136, 145, 166, 230, 336], "ζ = 1/4": [-178, -71, 49, 77, 112, 116, 131, 156, 169, 187, 193, 301], "ζ = 1/3*": [-169, -76, 81, 81, 95, 132, 132, 139, 192, 192, 213, 213], "ζ = 1/2": [-187, -70, 46, 67, 71, 109, 138, 146, 168, 172, 203, 389]}, "(0, 0, ζ)": {"ζ = 0": [-224, -90, -90, 0, 0, 0, 105, 105, 150, 184, 184, 375], "ζ = 1/8*": [-189, -81, -81, 9, 9, 36, 114, 114, 147, 187, 187, 376], "ζ = 1/4*": [-61, -61, -37, 15, 15, 95, 138, 138, 138, 193, 193, 374], "ζ = 3/8*": [-39, -39, 13, 13, 84, 125, 166, 166, 194, 194, 233, 357], "ζ = 1/2": [-19, -19, -19, -19, 108, 108, 186, 186, 186, 186, 313, 313]}}, "density_of_states": {"bin_width_cm-1": 20, "percent_of_modes": [1, 3, 9, 9, 8, 8, 9, 12, 8, 4, 2, 2, 2, 2, 2, 2, 2, 1, 1, 0], "percent_imaginary": 13.4}, "mean_frequency_cm-1": null, "zero_point_energy_meV_per_atom": null, "vibrational_entropy_J_per_K_mol_atoms": null, "isochoric_heat_capacity_J_per_K_mol_atoms": null}, "measured": ["Measured on BeTe (F-43m): highest zone-centre phonon 461 cm⁻¹ (film, Raman scattering)."], "structure": {"cell": {"a": 3.862, "c": 6.011}, "sites": [["Be", "2a", 0, 0, 0], ["Te", "2c", "1/3", "2/3", 0.25]], "relaxed_in": "r²SCAN", "starting_structure": "a calculated one from the Materials Cloud three-dimensional crystals database, as copied in the data set Massive Atomic Diversity"}, "ground_state": {"method": "r²SCAN", "program": "our DFT code", "energy_above_hull_meV_per_atom": 568, "magnetic_order": "none"}, "notes_on_the_results": {"notes": ["The imaginary modes weren't calculated again with more k-points, although too few can make one where the bands are steep.", "There are imaginary modes at 7 of the 8 wavevectors that were calculated. The lowest calculated mode is 224i cm⁻¹ at Γ. It has 93% of its kinetic energy on Be, and moves the atoms mostly along c. Be moves furthest. So the crystal, as calculated, would distort at 0 K, unless zero-point motion prevents it. Heat can make such a structure stable, which harmonic phonons can't show.", "The sums over the modes don't count as values, since they need every mode to be real. With every imaginary mode, which is 13.4% of all, taken as a real one of the same size, the sums over the zone give a mean frequency of 137 cm⁻¹, a zero-point energy of 25.5 meV per atom, and at 298 K an entropy of 40.1 and a heat capacity of 23.8 J/(K·mol of atoms).", "The remaining notes are on the crystal's structure and ground state.", "The crystal lies 568 meV per atom above another structure of this formula, one from the Materials Project in space group F-43m."]}, "run_times": {"this_property": ["Our DFT code, r²SCAN single point (4 atoms, 2,560 k-points): 10 s on 4 vCPUs (AMD EPYC).", "Our DFT code, r²SCAN single point, 18 runs: from 16 s (4 atoms, 2,560 k-points) to 86 s (16 atoms, 640 k-points) on 16 vCPUs, summing to 14 min.", "phonopy, phonon spectrum and thermal properties from given force constants (4 atoms): 2 s on 4 vCPUs (AMD EPYC).", "phonopy, phonon density of states from given force constants (4 atoms): 2 s on 4 vCPUs (AMD EPYC).", "phonopy, phonon dispersion from given force constants (4 atoms): 2 s on 4 vCPUs (AMD EPYC).", "Together these used 3.7 vCPU-hours."]}}